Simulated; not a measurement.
{"formula": "ScRhIrGa", "space_group": "Pmmm", "property": "orbital make-up of the electronic states", "method": {"name": "r²SCAN, with Löwdin's projections of the states", "program": "our DFT code", "known_error": "In our tests on 61 crystals, our DFT code and VASP agreed within 0.05 eV on a centre and 1 point on a share nine times in ten, but another choice of orbitals often changes a share by 10 to 60% of itself, and typically moves a centre by 0.1 eV, or by 0.3 for an early metal's d and 0.7 for a metal's p."}, "notes": ["Our DFT code projects the states on free atoms' orbitals, made orthogonal by Löwdin's method, and our own script averages over energy, so counts and shares are approximate.", "A shell's centre is the mean energy of the middle 80% of its filled states, over all its element's atoms, and its marks are the means around their 10% and 90% points. Its count includes its share of the bonds, so a formally empty shell has one too.", "Energies are from the Fermi level, and states are counted down to −12 eV, or −17 for Sc 3d, Ga 4s and Ga 4p. A shell may have gaps between its marks, so its centre is a mean and needn't be a level. Weight in a distant band can pull a mark far out, and the centre too.", "Densities of states are of both spins, and are converged to about 5%, except beside narrow peaks and in dips. Those at the Fermi level are averaged over about 0.1 eV, so beside a steep edge they take in its tail.", "The rest of the states lies in shells that aren't named, such as most elements' outer s, or in no orbital, as between the atoms. Most metals' empty p shells aren't projected on, so their neighbours' counts and shares take in part of that weight.", "The d shell of Sc is wide enough to take in part of the neighbours' states, so its weight in the filled states and at the Fermi level can be too high.", "These states are calculated without spin–orbit coupling, which would split Ir 5d."], "values": {"filled_shells": {"Sc 3d": {"electrons_per_atom": 1.8, "centre_eV": -3.21, "lower_mark_eV": -5.7, "upper_mark_eV": -1.0}, "Rh 4d": {"electrons_per_atom": 8.4, "centre_eV": -2.83, "lower_mark_eV": -4.6, "upper_mark_eV": -1.3}, "Ir 5d": {"electrons_per_atom": 8.1, "centre_eV": -3.04, "lower_mark_eV": -4.8, "upper_mark_eV": -1.3}, "Ga 4s": {"electrons_per_atom": 1.1, "centre_eV": -7.8, "lower_mark_eV": -9.3, "upper_mark_eV": -4.2}, "Ga 4p": {"electrons_per_atom": 2.3, "centre_eV": -3.88, "lower_mark_eV": -6.5, "upper_mark_eV": -1.2}}, "states_at_the_fermi_level_per_eV_per_atom": 0.13, "mean_states_per_eV_per_atom_in_ranges_from_the_fermi_level": {"−1.5 to 0 eV": 0.49, "−0.3 to 0 eV": 0.14, "0 to 0.3 eV": 0.16, "0 to 1.5 eV": 0.39}, "shares_at_the_fermi_level_percent": {"Ir 5d": 24, "Rh 4d": 22, "Ga 4p": 21, "Sc 3d": 15, "Ga 4s": 5, "the rest": 12}, "states_at_the_fermi_level_per_eV_per_atom_of_its_element": {"Sc 3d": 0.078, "Rh 4d": 0.11, "Ir 5d": 0.12, "Ga 4s": 0.026, "Ga 4p": 0.11}}, "structure": {"cell": {"a": 3.323, "b": 4.203, "c": 4.268}, "sites": [["Sc", "1a", 0, 0, 0], ["Rh", "1f", 0.5, 0.5, 0], ["Ir", "1d", 0.5, 0, 0.5], ["Ga", "1g", 0, 0.5, 0.5]], "relaxed_in": "r²SCAN", "starting_structure": "a calculated one from the Alexandria database"}, "ground_state": {"method": "r²SCAN", "program": "our DFT code", "energy_above_hull_meV_per_atom": 19, "magnetic_order": "none"}, "notes_on_the_results": {"notes": ["Within 1.5 eV of the Fermi level the density of states, per eV and atom and averaged over about 0.1 eV, is highest (1.17) at the lower end of that range. Within 1.5 eV of the Fermi level it is lowest (0.12) at +0.05 eV.", "The remaining notes are on the crystal's structure and ground state.", "The crystal lies 19 meV per atom above another structure of this formula, one from Alexandria in space group F-43m."]}, "run_times": {"this_property": ["Our DFT code, r²SCAN single point with density of states (4 atoms, 792 k-points, 4,800-point k-mesh for the density of states): 35 s on 4 vCPUs (AMD EPYC)."]}}